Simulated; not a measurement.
{"material": "amorphous SiO₂/largely crystalline HfO₂ with an oxide layer of 50% Nb and 50% Sn", "family": "dipole layers between amorphous silica and largely crystalline hafnia", "design": {"dopant": "Sn", "codopant": "Nb", "share": 50}, "added_cations_1e14_per_cm2": {"Nb": 3.63, "Sn": 3.63}, "method": "Learned potentials made this structure. NEP89 quenched the two films, and PET-MAD relaxed them, and then, with every mass set to 25 u, melted the middle of the stack at 5000 K, held it at 3200 K for 4.5 ps, cooled it to 1400 K in 9 ps and then to 100 K, and relaxed it. r²SCAN at 500 eV (PAW, Γ point, dipole correction) then relaxed it for up to 12 steps, towards 0.12 eV/Å. Atoms tagged 0 stayed where the potentials put them, and those tagged 2 moved as one body. The undoped stacks' and crystalline oxides' values were calculated beforehand in the DFT code, with the same PAW files. A threshold shift is the vacuum step of a blank, which is the same stack with a layer of HfO₂, less this stack's.", "check_against_measurements": "This method missed its check: for six elements, differences between mean shifts were 0.32 V off, where 0.25 was allowed and predicting no change gives 0.44. That supports a large change's direction, and not its size. The other quantities are unchecked. No measured shift was compared for Nb. No measured shift was compared for Sn.", "limits": "There is no silicon channel, gate metal or fixed charge, and the layer was put at the interface by hand. The potentials have no explicit long-range electrostatics. PET-MAD's energies favour large dipoles more than r²SCAN's do, so it probably exaggerates differences between layers. The slab's free faces can set its gap. The melt's height is fixed by an assumed volume for each oxide, which the added thickness mostly repeats.", "note": "This is one small glass. Its step scatters from glass to glass by 0.6 to 1.2 V, depending on the layer, so only the mean of many is a prediction. A state's shares are as the DFT code divides it among the atoms, and another division would give other shares.", "zero_of_the_shifts": "The blank only adds HfO₂ to HfO₂, which should shift nothing, yet its vacuum step lies 0.26 ± 0.05 V from that of the stack with no layer, for an unknown cause. So the zero of these shifts is unsure by about that much, and those from the blank were mostly more negative than the measured ones. This layer's mean shift is negative from the blank and positive from the stack with no layer, so the calculation doesn't show which way it moves a threshold.", "threshold_shift_of_all_cells_V": {"mean": -0.095, "standard_error": 0.073, "cells": 119, "mean_from_the_stack_with_no_layer": 0.182}, "r2SCAN": {"vacuum_step_hafnia_less_silica_eV": -1.726, "slab_gap_eV": 3.412, "highest_filled_state_shares": {"O": 0.95, "Si": 0.0, "Hf": 0.03, "Sn": 0.0, "Nb": 0.01}, "lowest_empty_state_shares": {"O": 0.32, "Si": 0.0, "Hf": 0.06, "Sn": 0.01, "Nb": 0.61}, "threshold_shift_V": -0.129, "largest_force_left_eV_per_angstrom": 0.069, "dopants": {"Nb": {"effective_coordination_number": 4.9, "oxygen_bond_angstrom": 1.921, "share_of_its_oxygens_on_Si": 0.1, "share_of_its_oxygens_on_Hf": 0.75}, "Sn": {"effective_coordination_number": 4.99, "oxygen_bond_angstrom": 2.027, "share_of_its_oxygens_on_Si": 0.25, "share_of_its_oxygens_on_Hf": 0.6}}, "Si_O_Si_bridges": 44, "oxygens_on_one_Si": 8, "O_O_bonds": 0}, "structure_from_the_learned_potentials": {"cell_angstrom": [10.5, 10.5, 29.0], "elements": "O O O O O O O O O O Si O O Si O Si O Si Si Si O O Si O Si Si O O O O O O O O O Si Si Si Si O O O O Si Si Si Si O O O O O O Si O Si Si Si O Si Si O O O Si O O O O O O O Hf O O Hf O O O Hf Hf O Hf O Hf Hf Hf Hf O Hf O O Hf O O O Hf Hf Hf O O O O O O O O O O O O Hf Hf O Hf Hf O O O Hf O O Hf O O O O O Hf O O O O O O Hf O O Hf O O O O Hf O O O Sn O O Sn O O Nb Nb Sn O O O O Nb O O O O O Nb O Sn O", "tags": "00000010100110011001011100111000000101111111001101010010101110101011111111121122221111221121212211222221111222121122121111112121212212212211222211111111111111111111111111", "positions_angstrom": [[5.554, 1.892, 6.028], [6.562, 4.452, 5.52], [10.26, 9.547, 7.465], [0.335, 1.472, 8.584], [4.855, 10.169, 7.392], [3.696, 0.195, 5.052], [10.241, 4.849, 12.271], [0.95, 10.071, 5.138], [1.401, 7.079, 15.126], [6.982, 8.707, 7.493], [5.445, 3.518, 6.322], [0.985, 0.752, 15.729], [4.636, 1.364, 11.398], [2.313, 3.588, 5.956], [0.058, 5.784, 7.731], [3.353, 7.41, 9.311], [5.402, 5.21, 12.526], [0.138, 5.9, 6.116], [1.889, 1.726, 8.188], [5.678, 9.105, 11.41], [4.656, 7.613, 8.297], [1.896, 7.117, 8.66], [4.062, 5.595, 13.447], [8.148, 3.613, 9.156], [2.177, 0.62, 5.512], [10.296, 10.442, 8.794], [8.182, 3.914, 13.629], [2.173, 0.662, 11.404], [9.241, 2.559, 11.419], [8.821, 9.131, 5.435], [3.919, 3.954, 5.864], [5.776, 3.847, 7.912], [0.394, 7.495, 5.766], [2.238, 0.575, 7.12], [6.264, 9.827, 5.252], [6.19, 1.27, 11.706], [7.304, 8.705, 5.88], [3.219, 1.775, 10.835], [0.697, 6.12, 9.156], [2.731, 5.435, 12.498], [8.854, 0.688, 9.398], [6.223, 5.455, 9.947], [4.375, 9.397, 12.303], [2.715, 4.927, 10.951], [7.601, 5.665, 5.962], [6.919, 4.729, 8.716], [8.412, 2.201, 10.015], [6.73, 10.242, 11.944], [7.612, 5.646, 7.584], [3.66, 6.078, 10.224], [9.173, 5.46, 5.515], [1.58, 8.808, 12.366], [2.057, 3.175, 7.503], [10.387, 9.056, 5.922], [0.565, 9.649, 9.972], [5.102, 0.3, 5.908], [6.381, 5.995, 11.471], [5.566, 8.991, 8.258], [1.392, 4.921, 10.01], [1.864, 9.608, 10.97], [9.559, 3.445, 12.766], [7.103, 7.134, 5.425], [3.032, 8.794, 10.131], [1.957, 2.213, 5.089], [9.508, 6.187, 11.696], [1.336, 4.87, 5.606], [5.689, 9.436, 9.802], [9.678, 7.427, 12.715], [3.066, 3.357, 11.116], [10.056, 6.634, 10.216], [3.069, 1.589, 9.25], [6.883, 1.966, 10.472], [5.097, 1.725, 17.791], [7.38, 6.532, 14.95], [8.935, 7.085, 20.181], [1.404, 7.192, 22.416], [2.92, 5.869, 17.626], [5.491, 1.568, 15.828], [8.404, 5.826, 23.892], [10.154, 4.527, 23.521], [4.906, 1.943, 22.419], [4.906, 5.823, 23.888], [10.044, 5.266, 19.888], [8.362, 1.565, 20.254], [5.135, 7.988, 18.525], [10.432, 0.974, 19.6], [6.652, 9.776, 23.518], [6.657, 4.53, 23.519], [3.782, 4.839, 14.851], [7.208, 10.283, 19.672], [6.652, 8.303, 22.126], [0.925, 8.931, 17.49], [1.403, 1.941, 22.42], [3.935, 10.41, 17.693], [1.403, 8.632, 23.941], [8.402, 0.574, 23.895], [6.998, 8.221, 16.024], [2.604, 3.06, 19.03], [10.152, 9.777, 23.519], [3.155, 3.053, 22.134], [10.154, 3.053, 22.133], [8.401, 8.633, 23.938], [4.907, 3.383, 23.945], [9.766, 5.57, 15.475], [1.166, 9.791, 20.008], [4.958, 6.829, 20.316], [1.562, 4.644, 19.699], [4.9, 0.574, 23.891], [10.154, 8.303, 22.129], [3.154, 8.304, 22.129], [6.44, 9.606, 14.788], [8.403, 7.191, 22.414], [2.966, 6.171, 19.75], [10.484, 6.352, 18.147], [4.903, 7.192, 22.414], [3.155, 4.527, 23.521], [6.297, 3.246, 18.744], [1.405, 5.822, 23.889], [1.516, 1.953, 20.424], [6.06, 4.954, 19.913], [8.086, 4.567, 19.694], [1.851, 1.079, 18.253], [1.09, 5.648, 16.626], [4.293, 7.132, 13.836], [8.405, 3.384, 23.945], [9.137, 9.743, 19.461], [10.151, 5.774, 21.933], [9.583, 1.437, 17.78], [8.404, 1.94, 22.421], [4.097, 4.38, 19.844], [1.403, 3.381, 23.948], [3.146, 0.525, 21.934], [6.924, 8.821, 18.018], [3.154, 5.776, 21.934], [10.15, 0.525, 21.936], [3.158, 10.3, 19.745], [4.904, 8.631, 23.942], [6.651, 0.525, 21.934], [10.247, 2.276, 15.922], [4.118, 1.69, 19.677], [1.401, 0.573, 23.893], [6.656, 5.775, 21.931], [6.657, 3.054, 22.132], [3.152, 9.778, 23.519], [8.615, 3.611, 16.783], [1.003, 3.689, 16.748], [3.905, 3.306, 17.402], [10.45, 8.246, 19.256], [3.206, 8.236, 19.061], [8.97, 8.541, 15.764], [4.625, 5.249, 16.628], [1.211, 7.033, 20.352], [10.005, 3.251, 19.308], [8.249, 2.827, 18.555], [7.898, 4.772, 15.257], [10.02, 7.405, 14.618], [6.989, 1.026, 18.182], [6.449, 1.956, 13.142], [5.265, 9.65, 19.887], [8.419, 1.346, 15.272], [2.061, 10.18, 16.761], [5.826, 5.927, 18.229], [7.952, 5.766, 11.708], [3.019, 9.556, 15.263], [10.404, 2.766, 13.95], [6.246, 4.308, 15.908], [6.764, 0.942, 14.7], [6.147, 7.581, 11.554], [3.106, 8.606, 13.59], [5.122, 7.426, 16.514]]}, "structure_after_r2SCAN": {"cell_angstrom": [10.5, 10.5, 29.0], "elements": "O O O O O O O O O O Si O O Si O Si O Si Si Si O O Si O Si Si O O O O O O O O O Si Si Si Si O O O O Si Si Si Si O O O O O O Si O Si Si Si O Si Si O O O Si O O O O O O O Hf O O Hf O O O Hf Hf O Hf O Hf Hf Hf Hf O Hf O O Hf O O O Hf Hf Hf O O O O O O O O O O O O Hf Hf O Hf Hf O O O Hf O O Hf O O O O O Hf O O O O O O Hf O O Hf O O O O Hf O O O Sn O O Sn O O Nb Nb Sn O O O O Nb O O O O O Nb O Sn O", "tags": "00000010100110011001011100111000000101111111001101010010101110101011111111121122221111221121212211222221111222121122121111112121212212212211222211111111111111111111111111", "positions_angstrom": [[5.554, 1.892, 6.028], [6.562, 4.452, 5.52], [10.26, 9.547, 7.465], [0.335, 1.472, 8.584], [4.855, 10.169, 7.392], [3.696, 0.195, 5.052], [10.444, 4.762, 12.05], [0.95, 10.071, 5.138], [1.902, 7.104, 14.72], [6.982, 8.707, 7.493], [5.445, 3.518, 6.322], [1.425, 0.414, 15.327], [4.648, 1.34, 11.396], [2.313, 3.588, 5.956], [0.058, 5.784, 7.731], [3.362, 7.449, 9.306], [5.539, 5.12, 12.474], [0.138, 5.9, 6.116], [1.889, 1.726, 8.188], [5.782, 9.051, 11.414], [4.656, 7.613, 8.297], [1.942, 7.121, 8.607], [4.223, 5.535, 13.388], [8.151, 3.606, 9.094], [2.177, 0.62, 5.512], [10.296, 10.442, 8.794], [8.587, 3.712, 13.468], [2.183, 0.677, 11.421], [9.375, 2.462, 11.194], [8.821, 9.131, 5.435], [3.919, 3.954, 5.864], [5.776, 3.847, 7.912], [0.394, 7.495, 5.766], [2.238, 0.575, 7.12], [6.264, 9.827, 5.252], [6.21, 1.316, 11.624], [7.304, 8.705, 5.88], [3.232, 1.77, 10.831], [0.769, 6.112, 9.107], [2.847, 5.391, 12.5], [8.818, 0.645, 9.272], [6.254, 5.472, 9.944], [4.433, 9.259, 12.23], [2.789, 4.935, 10.928], [7.601, 5.665, 5.962], [6.919, 4.729, 8.716], [8.42, 2.163, 9.876], [6.76, 10.285, 11.975], [7.612, 5.646, 7.584], [3.69, 6.159, 10.268], [9.173, 5.46, 5.515], [1.674, 8.793, 12.371], [2.057, 3.175, 7.503], [10.387, 9.056, 5.922], [0.551, 9.683, 10.007], [5.102, 0.3, 5.908], [6.518, 5.966, 11.466], [5.566, 8.991, 8.258], [1.505, 4.919, 9.936], [1.877, 9.624, 10.98], [9.878, 3.298, 12.498], [7.103, 7.134, 5.425], [3.017, 8.851, 10.071], [1.957, 2.213, 5.089], [9.622, 6.097, 11.595], [1.336, 4.87, 5.606], [5.767, 9.397, 9.812], [9.825, 7.325, 12.61], [3.132, 3.362, 11.088], [10.122, 6.62, 10.139], [3.066, 1.576, 9.25], [6.892, 1.916, 10.341], [5.739, 1.384, 17.552], [7.954, 6.344, 14.798], [9.687, 6.75, 19.853], [2.122, 6.803, 22.144], [3.492, 5.499, 17.43], [6.137, 1.18, 15.619], [9.121, 5.438, 23.619], [10.872, 4.138, 23.248], [5.624, 1.554, 22.147], [5.624, 5.435, 23.616], [10.769, 4.925, 19.555], [9.074, 1.22, 19.967], [5.884, 7.57, 18.321], [11.129, 0.686, 19.212], [7.37, 9.387, 23.246], [7.374, 4.142, 23.246], [3.896, 4.801, 14.83], [7.934, 9.932, 19.406], [7.37, 7.914, 21.854], [1.512, 8.674, 17.156], [2.121, 1.552, 22.148], [4.41, 10.224, 17.576], [2.12, 8.243, 23.669], [9.12, 0.185, 23.623], [7.527, 8.04, 15.758], [3.327, 2.692, 18.909], [10.87, 9.389, 23.247], [3.873, 2.664, 21.862], [10.872, 2.664, 21.86], [9.119, 8.244, 23.666], [5.625, 2.994, 23.673], [10.354, 5.434, 15.182], [1.937, 9.489, 19.578], [5.694, 6.429, 20.073], [2.257, 4.263, 19.544], [5.618, 0.185, 23.618], [10.872, 7.914, 21.856], [3.872, 7.916, 21.856], [6.953, 9.313, 14.437], [9.121, 6.802, 22.141], [3.654, 5.804, 19.497], [11.271, 5.973, 17.813], [5.621, 6.803, 22.142], [3.873, 4.138, 23.249], [6.963, 2.906, 18.461], [2.122, 5.434, 23.617], [2.218, 1.527, 20.156], [6.776, 4.577, 19.646], [8.795, 4.238, 19.374], [2.273, 1.115, 17.783], [1.784, 5.328, 16.118], [4.549, 7.046, 13.761], [9.122, 2.995, 23.673], [9.874, 9.423, 19.146], [10.869, 5.386, 21.661], [10.108, 1.142, 17.404], [9.122, 1.552, 22.148], [4.813, 4.032, 19.604], [2.121, 2.992, 23.676], [3.864, 0.136, 21.662], [7.586, 8.514, 17.785], [3.872, 5.387, 21.662], [10.867, 0.136, 21.663], [3.978, 9.836, 19.608], [5.621, 8.243, 23.67], [7.369, 0.137, 21.662], [10.736, 1.948, 15.471], [4.845, 1.319, 19.522], [2.119, 0.184, 23.621], [7.373, 5.387, 21.659], [7.374, 2.665, 21.859], [3.87, 9.39, 23.247], [9.13, 3.344, 16.482], [1.449, 3.452, 16.141], [4.532, 2.964, 17.183], [11.185, 7.907, 18.918], [3.96, 7.838, 18.831], [9.489, 8.438, 15.628], [5.165, 4.927, 16.441], [1.918, 6.703, 20.074], [10.7, 2.886, 18.991], [8.907, 2.48, 18.255], [8.421, 4.56, 15.083], [10.454, 7.308, 14.425], [7.616, 0.682, 17.967], [6.628, 2.014, 13.009], [5.992, 9.244, 19.692], [8.892, 1.069, 14.77], [2.56, 10.069, 16.553], [6.514, 5.534, 17.948], [8.079, 5.639, 11.655], [3.652, 9.53, 15.13], [10.85, 2.551, 13.523], [6.683, 4.091, 15.514], [7.213, 0.664, 14.25], [6.38, 7.566, 11.578], [3.221, 8.43, 13.577], [5.71, 7.136, 16.344]]}, "run_times": ["melt and quench of 2 cells with the learned potential PET-MAD, 64 runs (170 atoms): 2,131 to 8,545 s each on 4 vCPUs (AMD EPYC, Intel Xeon).", "r²SCAN relaxation, 128 runs (170 atoms): 104 to 881 s each on 16 vCPUs (AMD EPYC, Intel Xeon).", "HSE06 single point, 3 runs (170 atoms): 659 to 1,040 s each on 16 vCPUs (AMD EPYC, Intel Xeon)."]}